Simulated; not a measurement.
{"formula": "C5H7BClNO2", "space_group": "Pc", "property": "electric field gradients and quadrupole couplings", "method": {"name": "r²SCAN+rVV10", "program": "dft", "known_error": "In our tests on 74 crystals, 83 quadrupole couplings of various elements lay typically 10% from the measured ones, and within 25% four times in five, though small ones can be far off."}, "notes": ["The gradients are for atoms at rest. Vzz is the tensor's principal value of largest size. A coupling is the size of eQVzz/h, for the isotope's tabulated quadrupole moment Q (Stone, IAEA, INDC(NDS)-0833, 2021). A site's number counts its element's sites in the structure's order.", "Our tests had no ²H, and no ¹⁴N in a molecule. Where water or a CH₃, NH₃ or NH₄ group turns, a measured coupling is an average, and can be far smaller.", "The remaining notes are on the crystal's structure and ground state.", "In a crystal of molecules, the gap in r²SCAN+rVV10 was typically 35 to 45% narrower than by G₀W₀ in our tests."], "caution": "Some of these results are doubtful; see the notes after them.", "values": {"sites": {"C1": {"Vzz_1e21_V_per_m2": 4.95, "asymmetry": 0.39}, "C2": {"Vzz_1e21_V_per_m2": 3.41, "asymmetry": 0.2}, "C3": {"Vzz_1e21_V_per_m2": -3.69, "asymmetry": 0.77}, "C4": {"Vzz_1e21_V_per_m2": 3.45, "asymmetry": 0.14}, "C5": {"Vzz_1e21_V_per_m2": -3.36, "asymmetry": 0.81}, "H1": {"Vzz_1e21_V_per_m2": 2.71, "asymmetry": 0.06, "isotope": "2H", "quadrupole_coupling_size_MHz": 0.187, "highest_NQR_line_MHz": 0.143}, "H2": {"Vzz_1e21_V_per_m2": 3.38, "asymmetry": 0.06, "isotope": "2H", "quadrupole_coupling_size_MHz": 0.234, "highest_NQR_line_MHz": 0.179}, "H3": {"Vzz_1e21_V_per_m2": 3.58, "asymmetry": 0.08, "isotope": "2H", "quadrupole_coupling_size_MHz": 0.247, "highest_NQR_line_MHz": 0.19}, "H4": {"Vzz_1e21_V_per_m2": 2.71, "asymmetry": 0.05, "isotope": "2H", "quadrupole_coupling_size_MHz": 0.187, "highest_NQR_line_MHz": 0.143}, "H5": {"Vzz_1e21_V_per_m2": 2.54, "asymmetry": 0.14, "isotope": "2H", "quadrupole_coupling_size_MHz": 0.176, "highest_NQR_line_MHz": 0.138}, "H6": {"Vzz_1e21_V_per_m2": 2.87, "asymmetry": 0.04, "isotope": "2H", "quadrupole_coupling_size_MHz": 0.199, "highest_NQR_line_MHz": 0.151}, "H7": {"Vzz_1e21_V_per_m2": 2.77, "asymmetry": 0.05, "isotope": "2H", "quadrupole_coupling_size_MHz": 0.191, "highest_NQR_line_MHz": 0.146}, "B": {"Vzz_1e21_V_per_m2": 2.99, "asymmetry": 0.19, "isotope": "11B", "quadrupole_coupling_size_MHz": 2.93, "highest_NQR_line_MHz": 1.47}, "O1": {"Vzz_1e21_V_per_m2": 10.4, "asymmetry": 0.12, "isotope": "17O", "quadrupole_coupling_size_MHz": 6.42, "highest_NQR_line_MHz": 1.92}, "O2": {"Vzz_1e21_V_per_m2": 10.8, "asymmetry": 0.2, "isotope": "17O", "quadrupole_coupling_size_MHz": 6.67, "highest_NQR_line_MHz": 1.99}, "N": {"Vzz_1e21_V_per_m2": 1.64, "asymmetry": 0.28, "isotope": "14N", "quadrupole_coupling_size_MHz": 0.809, "highest_NQR_line_MHz": 0.663}, "Cl": {"Vzz_1e21_V_per_m2": 1.57, "asymmetry": 0.71, "Vzz_axis": "at 28° to the line to its nearest atom, an H", "isotope": "35Cl", "quadrupole_coupling_size_MHz": 3.1, "highest_NQR_line_MHz": 1.67}}}, "structure": {"cell": {"a": 6.199, "b": 5.184, "c": 10.989, "beta": 106.03}, "sites": [["C", "2a", 0, 0.0094, 0], ["C", "2a", 0.0187, 0.1424, 0.398], ["C", "2a", 0.6798, 0.2485, 0.5074], ["C", "2a", 0.8254, 0.0481, 0.5536], ["C", "2a", 0.8687, 0.3401, 0.3541], ["H", "2a", 0.1476, 0.1089, 0.3502], ["H", "2a", 0.2227, 0.531, 0.175], ["H", "2a", 0.3514, 0.2144, 0.9307], ["H", "2a", 0.5434, 0.3038, 0.5456], ["H", "2a", 0.597, 0.5377, 0.372], ["H", "2a", 0.8003, 0.0634, 0.1317], ["H", "2a", 0.8734, 0.4626, 0.2751], ["B", "2a", 0.1659, 0.2414, 0.0539], ["O", "2a", 0.1183, 0.3863, 0.146], ["O", "2a", 0.3387, 0.3069, 0.006], ["N", "2a", 0.7062, 0.3878, 0.4099], ["Cl", "2a", 0.4365, 0.1615, 0.7559]], "relaxed_in": "r²SCAN+rVV10", "starting_structure": "a measured one from the Crystallography Open Database"}, "ground_state": {"method": "r²SCAN+rVV10", "program": "dft", "energy_above_hull_meV_per_atom": 205, "magnetic_order": "none"}, "notes_on_the_results": {"notes": ["By Löwdin's projections, Cl's p orbital along the axis of Vzz holds 1.85 electrons, and the two across it 1.90 each on average. These counts move charge from anions to cations, so they compare only between sites with like neighbours, and to about 0.03 electron. In our tests an imbalance of under 0.2 electron followed the gradient poorly.", "Where the asymmetry is near 1, Vzz's sign and axis say little.", "The remaining notes are on the crystal's structure and ground state.", "Its volume ends 6% smaller than in the measured structure from which it began. The calculation leaves out thermal and zero-point expansion."]}, "run_times": {"this_property": ["r²SCAN+rVV10 single point with electric field gradients (34 atoms, 120 k-points): 19 s on 16 vCPUs (Intel Xeon).", "r²SCAN+rVV10 single point (34 atoms, 120 k-points): 36 s on 16 vCPUs (Intel Xeon).", "Together these used 15 vCPU-minutes."]}}